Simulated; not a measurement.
{"formula": "BaGdAuS3", "space_group": "Cmcm", "property": "orbital make-up of the electronic states", "method": {"name": "r²SCAN, with Löwdin's projections of the states", "program": "our DFT code", "known_error": "In our tests on 61 crystals, our DFT code and VASP agreed within 0.05 eV on a centre and 1 point on a share nine times in ten, but another choice of orbitals often changes a share by 10 to 60% of itself, and typically moves a centre by 0.1 eV, or by 0.3 for an early metal's d and 0.7 for a metal's p."}, "notes": ["Our DFT code projects the states on free atoms' orbitals, made orthogonal by Löwdin's method, and our own script averages over energy, so counts and shares are approximate.", "A shell's centre is the mean energy of the middle 80% of its filled states, over all its element's atoms, and its marks are the means around their 10% and 90% points. Its count includes its share of the bonds, so a formally empty shell has one too.", "r²SCAN puts Gd's filled 4f states about 3 eV too high, and its empty ones too low.", "Energies are from the valence-band top, and states are counted down to −12 eV, or −17 for Ba 5p, Gd 5d and S 3p. A shell may have gaps between its marks, so its centre is a mean and needn't be a level. Weight in a distant band can pull a mark far out, and the centre too.", "The shares of the highest filled and the lowest empty state are means over any states that are degenerate with them. Those within 0.3 eV can differ, since a flatter band nearby can outweigh that state.", "The rest of the states lies in shells that aren't named, such as most elements' outer s, or in no orbital, as between the atoms. Most metals' empty p shells aren't projected on, so their neighbours' counts and shares take in part of that weight.", "The empty d shell of Ba is projected on for the shares, and not for the counts.", "The d shells of Ba and Gd are wide enough to take in part of the neighbours' states, so their weight in the filled states can be too high.", "These states are calculated without spin–orbit coupling, which would split Au 5d, Ba 5p and Gd 4f.", "The remaining notes are on the crystal's structure and ground state.", "The gap in r²SCAN is typically 20 to 30% too narrow, by our tests.", "r²SCAN can choose the wrong magnetic order, or give one to a crystal that really has none."], "values": {"filled_shells": {"Ba 5p": {"electrons_per_atom": 6.0, "centre_eV": -12.73, "lower_mark_eV": -13.5, "upper_mark_eV": -11.9}, "Gd 5d": {"electrons_per_atom": 1.9, "centre_eV": null, "lower_mark_eV": null, "upper_mark_eV": -1.1}, "Gd 4f": {"electrons_per_atom": 7.1, "centre_eV": -4.62, "lower_mark_eV": -4.8, "upper_mark_eV": -4.4}, "Au 5d": {"electrons_per_atom": 9.6, "centre_eV": -3.67, "lower_mark_eV": -4.9, "upper_mark_eV": -1.0}, "S 3p": {"electrons_per_atom": 4.9, "centre_eV": -2.51, "lower_mark_eV": -4.8, "upper_mark_eV": -0.7}}, "shares_within_0.3_eV_of_the_valence_band_top_percent": {"S 3p": 68, "Au 5d": 23, "Ba 5d": 3, "Gd 4f": 2, "Gd 5d": 2, "the rest": 2}, "shares_within_0.3_eV_of_the_conduction_band_bottom_percent": {"Gd 5d": 33, "Gd 4f": 26, "Ba 5d": 25, "S 3p": 5, "Au 5d": 3, "the rest": 8}, "shares_of_the_highest_filled_state_percent": {"S 3p": 72, "Au 5d": 21, "Gd 4f": 3, "Ba 5d": 2, "the rest": 1}, "shares_of_the_lowest_empty_state_percent": {"Gd 5d": 47, "Ba 5d": 33, "Au 5d": 6, "S 3p": 6, "the rest": 8}}, "structure": {"cell": {"a": 4.125, "b": 13.744, "c": 10.401}, "sites": [["Ba", "4c", 0, 0.2537, 0.25], ["Gd", "4a", 0, 0, 0], ["Au", "4c", 0, 0.5381, 0.25], ["S", "4c", 0, 0.9239, 0.25], ["S", "8f", 0, 0.3642, 0.5511]], "relaxed_in": "r²SCAN", "starting_structure": "a calculated one from the Alexandria database"}, "ground_state": {"method": "r²SCAN", "program": "our DFT code", "energy_above_hull_meV_per_atom": 59, "magnetic_order": "antiferromagnetic"}, "notes_on_the_results": {"notes": ["Part of Gd 5d lies far down, among the s bands, which pull its lower mark down to −12.0 eV, and can pull its centre too, which comes out at −3.69 eV, so neither is given as a value.", "The highest energy at which Ba 5p holds most of the states is −12.49 eV, with no empty range between that and the next filled states."]}, "run_times": {"this_property": ["Our DFT code, r²SCAN single point with density of states, 2 runs (24 atoms, 48 k-points, 336-point k-mesh for the density of states, spin-polarised): 79 s to 3.0 min each on 16 vCPUs.", "Of these, the runs added for the analysis of the shells (methods run: r²SCAN) used 21 vCPU-minutes.", "Of these, the runs added for the analysis of the band edges (methods run: r²SCAN) used 49 vCPU-minutes.", "A calculation may also rest on runs that weren't added for it."]}}